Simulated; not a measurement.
{"material": "amorphous Sn₀.₆Zr₀.₄O₂ on GaP", "family": "amorphous insulators on silicon, germanium and other cubic channels", "design": {"channel": "GaP", "host": "Sn", "guest": "Zr", "share": 0.4, "nitrogen": 0}, "what": "one cell of amorphous Sn₀.₆Zr₀.₄O₂", "formula": "Sn21Zr14O70", "method": "Quenched from the melt with the learned potential PET-MAD, which also gave the vibrations, and relaxed with its cell in r²SCAN (our DFT code). The gap with vibrations is from one snapshot, so its difference from the gap at rest is noisy. A gap is at Γ. It passes over one filled level for every 20 anions, and up to as many empty ones that are spread over fewer than ten atoms. The optical permittivity is from r²SCAN in VASP.", "check_against_measurements": {"summary": "This method failed its check, against internal photoemission from one group on 12 channels and photoemission from seven groups on silicon. Between channels, a change in the insulator's conduction edge over the channel's valence edge was 0.68 eV off (root mean square), where 0.5 was allowed and predicting no change gives 0.70. A change of insulator was 0.69 eV off for electrons, against 0.64, and 0.87 for holes, against 0.92. Without silica, both were about twice as far off as predicting no change. Against internal photoemission, the conduction edges of insulators other than silica lay 0.5 eV too low on silicon, on average, and 0.5 eV too high on germanium. Barriers for holes were 0.7 eV too high on average, and Al₂O₃'s and HfO₂'s on silicon 0.9 to 2.3 eV too high. Nine of the alloy channels weren't compared, SiGe among them. The channel's gap, which the barrier for electrons subtracts, is unchecked, as are the density, the permittivity and the bonds.", "properties": {}}, "caveats": ["By our own rule, a cell is partly crystallised if its cations' strongest Bragg peak is over half a perfect crystal's. Glassy ones have 0.15 to 0.4 of it, and some lie between.", "The hybrid's gaps of these glasses can miss those of real films by about 2 eV either way. Silica's is 9.9 eV against a measured 8.9 (Afanas'ev and Stesmans, 2000)."], "quench_ps": 13.8, "partly_crystallised": false, "density_g_cm3": 5.366, "optical_permittivity_zz": 3.862, "gap_ev": {"r2scan": 2.637, "hse06": 3.643, "dielectric_dependent_pbe0": 4.472, "dielectric_dependent_pbe0_with_vibrations": 4.113}, "cations": {"Sn": {"anions_around": 5.524, "median_bond_angstrom": 2.045}, "Zr": {"anions_around": 6.357, "median_bond_angstrom": 2.148}}, "largest_force_left_ev_angstrom": 0.028, "structure_from_learned_potential": {"lattice_angstrom": [[11.527, 0.0, 0.0], [0.0, 11.527, 0.0], [0.0, 0.0, 11.527]], "sites_fractional": [["O", 0.8996, 0.6425, 0.7101], ["Sn", 0.1498, 0.1498, 0.2216], ["Sn", 0.3166, 0.3553, 0.289], ["O", 0.4248, 0.9469, 0.6805], ["Sn", 0.8446, 0.3108, 0.2958], ["O", 0.7242, 0.8222, 0.5825], ["O", 0.287, 0.2371, 0.1707], ["Sn", 0.0942, 0.4292, 0.4375], ["O", 0.1171, 0.7421, 0.7869], ["O", 0.616, 0.8202, 0.0057], ["Sn", 0.8011, 0.7924, 0.743], ["O", 0.9543, 0.7745, 0.2788], ["O", 0.6016, 0.4632, 0.8069], ["Sn", 0.4644, 0.155, 0.5199], ["O", 0.2719, 0.1435, 0.9117], ["O", 0.968, 0.2577, 0.1865], ["O", 0.9308, 0.4706, 0.8953], ["O", 0.0628, 0.1083, 0.0758], ["O", 0.9423, 0.8811, 0.6908], ["Sn", 0.8758, 0.5179, 0.5878], ["O", 0.3716, 0.193, 0.657], ["O", 0.4444, 0.2688, 0.38], ["Sn", 0.1281, 0.735, 0.3631], ["O", 0.8258, 0.6091, 0.4514], ["O", 0.8694, 0.4641, 0.1933], ["O", 0.1485, 0.7829, 0.202], ["O", 0.2595, 0.7758, 0.6283], ["Zr", 0.7722, 0.3693, 0.841], ["O", 0.4238, 0.6982, 0.8215], ["O", 0.3963, 0.9102, 0.9932], ["O", 0.0536, 0.5791, 0.3431], ["Zr", 0.9994, 0.7914, 0.0892], ["Zr", 0.5461, 0.4152, 0.9887], ["Zr", 0.971, 0.9918, 0.4553], ["O", 0.6777, 0.5813, 0.6048], ["O", 0.7525, 0.9665, 0.7674], ["O", 0.3818, 0.4529, 0.9601], ["O", 0.5895, 0.0981, 0.397], ["Zr", 0.567, 0.9906, 0.041], ["O", 0.8391, 0.0715, 0.5523], ["Sn", 0.0095, 0.6205, 0.8564], ["O", 0.5095, 0.0604, 0.8742], ["O", 0.312, 0.5007, 0.2027], ["O", 0.8187, 0.3946, 0.6808], ["O", 0.0399, 0.074, 0.3314], ["O", 0.8859, 0.94, 0.1199], ["Zr", 0.5518, 0.5962, 0.7222], ["Sn", 0.2749, 0.8671, 0.1181], ["O", 0.1573, 0.2921, 0.3493], ["O", 0.7169, 0.7157, 0.3068], ["Zr", 0.8719, 0.6161, 0.2855], ["Sn", 0.3594, 0.0713, 0.7821], ["O", 0.4249, 0.8344, 0.2059], ["O", 0.0498, 0.6355, 0.033], ["Zr", 0.3982, 0.86, 0.5454], ["Zr", 0.6464, 0.6902, 0.4695], ["O", 0.0758, 0.8451, 0.4867], ["Sn", 0.5911, 0.2286, 0.261], ["O", 0.6904, 0.3323, 0.3593], ["O", 0.9685, 0.0609, 0.88], ["Zr", 0.2475, 0.5211, 0.0405], ["Zr", 0.3814, 0.5877, 0.4778], ["O", 0.8644, 0.2748, 0.9799], ["O", 0.671, 0.6996, 0.815], ["O", 0.0524, 0.5063, 0.5838], ["Zr", 0.7219, 0.6578, 0.9861], ["Sn", 0.4586, 0.7414, 0.9872], ["O", 0.2047, 0.9735, 0.7801], ["O", 0.1763, 0.542, 0.8552], ["Sn", 0.1325, 0.0469, 0.9279], ["O", 0.1267, 0.4021, 0.0643], ["O", 0.5411, 0.3435, 0.1438], ["Sn", 0.2689, 0.6479, 0.7561], ["Sn", 0.9038, 0.0579, 0.7184], ["O", 0.8259, 0.7075, 0.1231], ["Sn", 0.1151, 0.8738, 0.6679], ["Sn", 0.9616, 0.3972, 0.0554], ["Sn", 0.7774, 0.8621, 0.2333], ["O", 0.8816, 0.7461, 0.9087], ["O", 0.728, 0.4831, 0.9857], ["O", 0.3728, 0.5462, 0.6545], ["O", 0.1305, 0.8916, 0.0111], ["Sn", 0.6576, 0.1148, 0.8101], ["O", 0.7152, 0.0667, 0.9855], ["O", 0.5572, 0.8755, 0.4361], ["Zr", 0.4648, 0.9736, 0.2942], ["O", 0.5541, 0.6025, 0.0257], ["O", 0.267, 0.0065, 0.2239], ["O", 0.5276, 0.5737, 0.4029], ["O", 0.9249, 0.3827, 0.4318], ["Sn", 0.6881, 0.9854, 0.5119], ["O", 0.7597, 0.1758, 0.2018], ["O", 0.4991, 0.1005, 0.1714], ["O", 0.8107, 0.9423, 0.3844], ["O", 0.0539, 0.0433, 0.6096], ["O", 0.6268, 0.2717, 0.8944], ["O", 0.6022, 0.0991, 0.6248], ["O", 0.2704, 0.4592, 0.436], ["Zr", 0.8712, 0.1209, 0.068], ["O", 0.8036, 0.1941, 0.7672], ["O", 0.2958, 0.7288, 0.4119], ["O", 0.4916, 0.7136, 0.5744], ["O", 0.2992, 0.6998, 0.0396], ["O", 0.375, 0.0147, 0.4509], ["O", 0.6324, 0.9428, 0.2046]]}, "structure_after_r2scan": {"lattice_angstrom": [[11.193, 0.338, -0.293], [0.338, 11.635, -0.084], [-0.293, -0.084, 11.638]], "sites_fractional": [["O", 0.9025, 0.6479, 0.7076], ["Sn", 0.1418, 0.1532, 0.2259], ["Sn", 0.3085, 0.357, 0.2839], ["O", 0.4044, 0.954, 0.6638], ["Sn", 0.8522, 0.3013, 0.3078], ["O", 0.7271, 0.8215, 0.5818], ["O", 0.2708, 0.2394, 0.1679], ["Sn", 0.0992, 0.432, 0.4475], ["O", 0.1255, 0.7376, 0.7852], ["O", 0.623, 0.8249, 0.0004], ["Sn", 0.804, 0.8015, 0.746], ["O", 0.9486, 0.776, 0.2736], ["O", 0.6424, 0.4932, 0.829], ["Sn", 0.4477, 0.1554, 0.5134], ["O", 0.2473, 0.1527, 0.8947], ["O", 0.9687, 0.2573, 0.1856], ["O", 0.8999, 0.5113, 0.91], ["O", 0.0603, 0.0971, 0.0793], ["O", 0.9446, 0.8833, 0.6929], ["Sn", 0.8749, 0.5168, 0.5922], ["O", 0.3481, 0.1969, 0.6443], ["O", 0.4413, 0.2693, 0.3781], ["Sn", 0.1209, 0.7363, 0.3609], ["O", 0.8265, 0.6067, 0.4498], ["O", 0.8659, 0.4554, 0.2216], ["O", 0.1466, 0.7768, 0.2024], ["O", 0.2651, 0.7667, 0.6271], ["Zr", 0.7794, 0.3601, 0.8389], ["O", 0.4286, 0.6921, 0.8246], ["O", 0.3967, 0.9079, 0.0113], ["O", 0.0537, 0.5803, 0.3478], ["Zr", 0.9932, 0.7872, 0.0796], ["Zr", 0.5545, 0.4132, 0.0004], ["Zr", 0.9723, 0.0037, 0.4596], ["O", 0.6868, 0.5743, 0.6005], ["O", 0.7465, 0.9724, 0.7635], ["O", 0.3871, 0.4617, 0.9653], ["O", 0.5824, 0.0912, 0.3953], ["Zr", 0.563, 0.9935, 0.0341], ["O", 0.8309, 0.0732, 0.5557], ["Sn", 0.0179, 0.6209, 0.8497], ["O", 0.4939, 0.0629, 0.8657], ["O", 0.3045, 0.5012, 0.2027], ["O", 0.8531, 0.3946, 0.6965], ["O", 0.0319, 0.0893, 0.3386], ["O", 0.8773, 0.9371, 0.1169], ["Zr", 0.5652, 0.6049, 0.7191], ["Sn", 0.2757, 0.8537, 0.1261], ["O", 0.1591, 0.2955, 0.3551], ["O", 0.7162, 0.7259, 0.3003], ["Zr", 0.8694, 0.6156, 0.2848], ["Sn", 0.3381, 0.0789, 0.768], ["O", 0.4185, 0.8262, 0.2359], ["O", 0.0812, 0.648, 0.0162], ["Zr", 0.3904, 0.8604, 0.5312], ["Zr", 0.65, 0.6935, 0.4625], ["O", 0.0767, 0.8512, 0.4841], ["Sn", 0.5926, 0.2192, 0.2623], ["O", 0.695, 0.3107, 0.3708], ["O", 0.9635, 0.0529, 0.8825], ["Zr", 0.2397, 0.5263, 0.0402], ["Zr", 0.3894, 0.587, 0.4757], ["O", 0.8865, 0.2673, 0.9663], ["O", 0.6751, 0.7119, 0.8097], ["O", 0.059, 0.5144, 0.5886], ["Zr", 0.7454, 0.6261, 0.9652], ["Sn", 0.4725, 0.7393, 0.9879], ["O", 0.2084, 0.9601, 0.7908], ["O", 0.1817, 0.5297, 0.8412], ["Sn", 0.1349, 0.0377, 0.9343], ["O", 0.1032, 0.4241, 0.0632], ["O", 0.5402, 0.3409, 0.1492], ["Sn", 0.2755, 0.6361, 0.7519], ["Sn", 0.8999, 0.0582, 0.7204], ["O", 0.8432, 0.6745, 0.1102], ["Sn", 0.12, 0.868, 0.6711], ["Sn", 0.9343, 0.4018, 0.066], ["Sn", 0.7794, 0.8693, 0.2372], ["O", 0.8908, 0.7546, 0.9087], ["O", 0.7478, 0.4444, 0.0203], ["O", 0.3923, 0.5424, 0.6525], ["O", 0.1297, 0.8852, 0.0131], ["Sn", 0.6428, 0.1196, 0.8071], ["O", 0.7071, 0.0765, 0.9788], ["O", 0.5534, 0.8757, 0.4374], ["Zr", 0.4546, 0.9801, 0.2872], ["O", 0.5803, 0.5995, 0.0263], ["O", 0.2631, 0.0066, 0.2198], ["O", 0.5343, 0.5791, 0.3962], ["O", 0.9328, 0.3729, 0.4474], ["Sn", 0.6829, 0.9836, 0.5138], ["O", 0.7641, 0.1738, 0.1977], ["O", 0.4925, 0.1054, 0.1647], ["O", 0.8107, 0.9473, 0.3877], ["O", 0.0556, 0.0433, 0.6181], ["O", 0.6138, 0.2842, 0.8775], ["O", 0.5887, 0.0999, 0.6224], ["O", 0.2759, 0.4638, 0.4348], ["Zr", 0.871, 0.1193, 0.0628], ["O", 0.7889, 0.1947, 0.7609], ["O", 0.2936, 0.7281, 0.4128], ["O", 0.4969, 0.715, 0.5717], ["O", 0.3182, 0.6947, 0.0459], ["O", 0.3625, 0.0201, 0.4406], ["O", 0.6241, 0.9421, 0.1998]]}, "run_times": ["r²SCAN and HSE06 on the channel's crystal in our DFT code (8 atoms): 15 s on 16 vCPUs (AMD EPYC).", "melt, quench and vibrations of the glass with PET-MAD, 6 runs (105 atoms): 2,007 to 2,516 s each on 4 vCPUs (AMD EPYC).", "r²SCAN relaxation of the glass in our DFT code, 6 runs (105 atoms): 172 to 466 s each on 16 vCPUs (AMD EPYC, Intel Xeon).", "levels of the glass in our DFT code, once with HSE06 and twice with dielectric-dependent PBE0, 6 runs (105 atoms): 337 to 797 s each on 16 vCPUs (AMD EPYC, Intel Xeon).", "melt and quench of the insulator on the channel with PET-MAD, 10 runs (220 atoms): 513 to 1,322 s each on 16 vCPUs (AMD EPYC, Intel Xeon).", "r²SCAN relaxation of the stack in our DFT code, 10 runs (220 atoms): 139 to 476 s each on 16 vCPUs (Intel Xeon)."]}